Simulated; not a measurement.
{"material": "amorphous Si₀.₉Al₀.₁O₁.₉₅ on SiGe₃", "family": "amorphous insulators on silicon, germanium and other cubic channels", "design": {"channel": "SiGe3", "host": "Si", "guest": "Al", "share": 0.1, "nitrogen": 0}, "what": "one cell of amorphous Si₀.₉Al₀.₁O₁.₉₅", "formula": "Al4O78Si36", "method": "Quenched from the melt with the learned potential PET-MAD, which also gave the vibrations, and relaxed with its cell in r²SCAN (our DFT code). The gap with vibrations is from one snapshot, so its difference from the gap at rest is noisy. A gap is at Γ. It passes over one filled level for every 20 anions, and up to as many empty ones that are spread over fewer than ten atoms. The optical permittivity is from r²SCAN in VASP.", "check_against_measurements": {"summary": "This method failed its check, against internal photoemission from one group on 12 channels and photoemission from seven groups on silicon. Between channels, a change in the insulator's conduction edge over the channel's valence edge was 0.68 eV off (root mean square), where 0.5 was allowed and predicting no change gives 0.70. A change of insulator was 0.69 eV off for electrons, against 0.64, and 0.87 for holes, against 0.92. Without silica, both were about twice as far off as predicting no change. Against internal photoemission, the conduction edges of insulators other than silica lay 0.5 eV too low on silicon, on average, and 0.5 eV too high on germanium. Barriers for holes were 0.7 eV too high on average, and Al₂O₃'s and HfO₂'s on silicon 0.9 to 2.3 eV too high. Nine of the alloy channels weren't compared, SiGe among them. The channel's gap, which the barrier for electrons subtracts, is unchecked, as are the density, the permittivity and the bonds.", "properties": {}}, "caveats": ["By our own rule, a cell is partly crystallised if its cations' strongest Bragg peak is over half a perfect crystal's. Glassy ones have 0.15 to 0.4 of it, and some lie between.", "The hybrid's gaps of these glasses can miss those of real films by about 2 eV either way. Silica's is 9.9 eV against a measured 8.9 (Afanas'ev and Stesmans, 2000)."], "quench_ps": 13.8, "partly_crystallised": false, "density_g_cm3": 2.254, "optical_permittivity_zz": 2.153, "gap_ev": {"r2scan": 5.466, "hse06": 6.598, "dielectric_dependent_pbe0": 9.6, "dielectric_dependent_pbe0_with_vibrations": 9.193}, "cations": {"Al": {"anions_around": 3.75, "median_bond_angstrom": 1.722}, "Si": {"anions_around": 4.0, "median_bond_angstrom": 1.621}}, "largest_force_left_ev_angstrom": 0.036, "structure_from_learned_potential": {"lattice_angstrom": [[12.012, 0.0, 0.0], [0.0, 12.012, 0.0], [0.0, 0.0, 12.012]], "sites_fractional": [["Si", 0.1718, 0.983, 0.3739], ["O", 0.6825, 0.7418, 0.7566], ["Si", 0.0012, 0.6047, 0.9839], ["O", 0.5071, 0.0587, 0.3982], ["O", 0.2799, 0.7654, 0.1807], ["O", 0.6605, 0.5686, 0.6123], ["O", 0.2598, 0.3948, 0.8756], ["Si", 0.1233, 0.3291, 0.1736], ["O", 0.5184, 0.2796, 0.7654], ["Al", 0.6368, 0.3911, 0.0381], ["O", 0.2717, 0.5652, 0.7127], ["O", 0.2433, 0.0674, 0.2952], ["O", 0.6123, 0.9449, 0.6996], ["O", 0.8535, 0.6536, 0.683], ["Si", 0.7693, 0.0609, 0.2459], ["O", 0.9382, 0.0992, 0.5124], ["O", 0.0778, 0.2585, 0.8787], ["O", 0.5296, 0.4856, 0.022], ["O", 0.2096, 0.7006, 0.555], ["O", 0.7726, 0.7131, 0.4117], ["O", 0.231, 0.8613, 0.3713], ["O", 0.1228, 0.5455, 0.9728], ["O", 0.9541, 0.7741, 0.3118], ["O", 0.8956, 0.5595, 0.3092], ["O", 0.8779, 0.349, 0.8843], ["Si", 0.0513, 0.8567, 0.9957], ["Si", 0.2011, 0.2802, 0.9208], ["O", 0.7721, 0.1109, 0.372], ["Si", 0.2453, 0.8623, 0.8387], ["Si", 0.9427, 0.5799, 0.6176], ["Si", 0.4795, 0.1842, 0.4376], ["O", 0.433, 0.4377, 0.2555], ["Si", 0.323, 0.0958, 0.8074], ["O", 0.4823, 0.873, 0.2817], ["O", 0.9613, 0.6338, 0.4949], ["O", 0.3306, 0.5586, 0.0247], ["Si", 0.5687, 0.9651, 0.3226], ["Si", 0.3444, 0.5043, 0.6153], ["O", 0.5447, 0.276, 0.3643], ["O", 0.6537, 0.1164, 0.8216], ["O", 0.1839, 0.7696, 0.76], ["Si", 0.2355, 0.6191, 0.4513], ["Si", 0.8682, 0.1804, 0.4356], ["O", 0.3741, 0.8275, 0.8495], ["Si", 0.8439, 0.327, 0.6358], ["O", 0.0317, 0.8716, 0.1279], ["O", 0.1977, 0.3507, 0.0528], ["O", 0.4344, 0.8783, 0.0552], ["Si", 0.4752, 0.8279, 0.9405], ["O", 0.3775, 0.379, 0.6364], ["Al", 0.4218, 0.8036, 0.1733], ["O", 0.6652, 0.9059, 0.3961], ["O", 0.1807, 0.8677, 0.9573], ["Al", 0.0416, 0.0382, 0.5824], ["Si", 0.6974, 0.8054, 0.476], ["Si", 0.4309, 0.2603, 0.6674], ["Si", 0.2432, 0.7475, 0.3037], ["Si", 0.1795, 0.6606, 0.6819], ["Si", 0.9495, 0.2499, 0.8311], ["O", 0.9418, 0.2348, 0.335], ["O", 0.5965, 0.3188, 0.1565], ["Si", 0.5744, 0.0084, 0.813], ["Si", 0.7282, 0.6191, 0.7191], ["Si", 0.2361, 0.4794, 0.9797], ["O", 0.3247, 0.1827, 0.7043], ["O", 0.3455, 0.2074, 0.422], ["O", 0.3448, 0.6624, 0.3692], ["O", 0.6415, 0.0253, 0.2229], ["O", 0.012, 0.734, 0.9608], ["O", 0.851, 0.9537, 0.2295], ["O", 0.4478, 0.0535, 0.8244], ["O", 0.9508, 0.5831, 0.1058], ["O", 0.4467, 0.5867, 0.5922], ["O", 0.5006, 0.2015, 0.5687], ["O", 0.1574, 0.0177, 0.5027], ["O", 0.9206, 0.5535, 0.893], ["O", 0.2001, 0.2802, 0.2685], ["O", 0.8688, 0.381, 0.1897], ["Si", 0.4966, 0.3183, 0.2427], ["O", 0.7684, 0.8514, 0.5814], ["O", 0.0616, 0.5954, 0.6809], ["Si", 0.6448, 0.2519, 0.8059], ["Si", 0.4638, 0.5946, 0.0414], ["O", 0.5797, 0.9054, 0.9019], ["O", 0.8187, 0.1604, 0.1658], ["O", 0.9005, 0.1267, 0.8534], ["O", 0.2432, 0.9891, 0.7875], ["O", 0.7304, 0.5199, 0.8101], ["O", 0.6588, 0.3071, 0.9235], ["O", 0.4711, 0.6531, 0.1706], ["O", 0.2658, 0.4994, 0.5004], ["O", 0.8907, 0.4543, 0.619], ["O", 0.7573, 0.4732, 0.0241], ["O", 0.8152, 0.9263, 0.7829], ["O", 0.9786, 0.9448, 0.9271], ["O", 0.8195, 0.2792, 0.5129], ["Si", 0.5635, 0.6143, 0.5292], ["Si", 0.9687, 0.8914, 0.246], ["O", 0.7341, 0.2985, 0.7111], ["O", 0.3991, 0.222, 0.2125], ["O", 0.1517, 0.6548, 0.3491], ["O", 0.0489, 0.971, 0.319], ["Si", 0.7212, 0.8639, 0.7076], ["O", 0.5836, 0.7479, 0.5207], ["Si", 0.8147, 0.4694, 0.9055], ["Si", 0.9078, 0.2528, 0.2051], ["Si", 0.9426, 0.4932, 0.2043], ["Al", 0.4595, 0.5712, 0.3007], ["O", 0.0127, 0.9967, 0.7137], ["O", 0.9506, 0.2656, 0.6964], ["O", 0.026, 0.2441, 0.1355], ["O", 0.2759, 0.1705, 0.9144], ["Si", 0.8973, 0.6727, 0.3817], ["O", 0.5573, 0.5667, 0.4049], ["O", 0.5015, 0.6953, 0.9599], ["Si", 0.9248, 0.9981, 0.8159], ["Si", 0.2976, 0.1914, 0.297], ["O", 0.0724, 0.4463, 0.213]]}, "structure_after_r2scan": {"lattice_angstrom": [[12.082, -0.182, 0.201], [-0.182, 11.769, -0.078], [0.201, -0.078, 12.272]], "sites_fractional": [["Si", 0.1691, 0.9841, 0.3706], ["O", 0.6781, 0.7406, 0.7522], ["Si", 0.0042, 0.6045, 0.9843], ["O", 0.5013, 0.0576, 0.3994], ["O", 0.2765, 0.755, 0.1869], ["O", 0.6567, 0.5613, 0.6147], ["O", 0.2614, 0.399, 0.8755], ["Si", 0.1259, 0.3257, 0.1724], ["O", 0.5221, 0.2789, 0.7572], ["Al", 0.6387, 0.3948, 0.0357], ["O", 0.2624, 0.5608, 0.7124], ["O", 0.2484, 0.066, 0.2938], ["O", 0.6093, 0.9445, 0.7059], ["O", 0.85, 0.6596, 0.6743], ["Si", 0.7679, 0.0531, 0.2531], ["O", 0.9354, 0.0928, 0.508], ["O", 0.0756, 0.2643, 0.8713], ["O", 0.5313, 0.4868, 0.0279], ["O", 0.218, 0.7012, 0.5591], ["O", 0.7795, 0.7211, 0.4113], ["O", 0.2196, 0.8576, 0.37], ["O", 0.1278, 0.5527, 0.9698], ["O", 0.9659, 0.7723, 0.3055], ["O", 0.8983, 0.5584, 0.3082], ["O", 0.8744, 0.3487, 0.8791], ["Si", 0.0469, 0.8651, 0.9938], ["Si", 0.197, 0.2821, 0.9153], ["O", 0.7693, 0.107, 0.3759], ["Si", 0.2444, 0.8601, 0.843], ["Si", 0.9412, 0.5862, 0.6107], ["Si", 0.4784, 0.1882, 0.4322], ["O", 0.4411, 0.4372, 0.2574], ["Si", 0.3237, 0.0945, 0.8059], ["O", 0.4763, 0.8674, 0.2864], ["O", 0.9612, 0.6404, 0.4904], ["O", 0.331, 0.5543, 0.0344], ["Si", 0.5638, 0.961, 0.3279], ["Si", 0.3418, 0.5029, 0.619], ["O", 0.5511, 0.2756, 0.357], ["O", 0.6527, 0.1195, 0.8243], ["O", 0.1828, 0.7655, 0.7661], ["Si", 0.2422, 0.6155, 0.4576], ["Si", 0.8679, 0.1759, 0.4362], ["O", 0.3697, 0.8238, 0.8606], ["Si", 0.8468, 0.3267, 0.6342], ["O", 0.025, 0.8883, 0.1224], ["O", 0.1919, 0.3506, 0.0477], ["O", 0.4277, 0.8807, 0.0625], ["Si", 0.4683, 0.8293, 0.9486], ["O", 0.3773, 0.3785, 0.6423], ["Al", 0.4169, 0.8025, 0.177], ["O", 0.6569, 0.9035, 0.3996], ["O", 0.1774, 0.8752, 0.9585], ["Al", 0.0376, 0.0389, 0.5774], ["Si", 0.6997, 0.809, 0.4779], ["Si", 0.4344, 0.2605, 0.6642], ["Si", 0.2402, 0.7396, 0.3089], ["Si", 0.178, 0.6601, 0.6818], ["Si", 0.9491, 0.2528, 0.8246], ["O", 0.9413, 0.2338, 0.3359], ["O", 0.6049, 0.3203, 0.153], ["Si", 0.5708, 0.0096, 0.8178], ["Si", 0.7266, 0.6177, 0.7157], ["Si", 0.2356, 0.4817, 0.9806], ["O", 0.3303, 0.1768, 0.7021], ["O", 0.3474, 0.2155, 0.4143], ["O", 0.3473, 0.6637, 0.3723], ["O", 0.6408, 0.0186, 0.229], ["O", 0.0086, 0.7373, 0.9675], ["O", 0.8474, 0.9443, 0.2409], ["O", 0.4457, 0.0554, 0.8294], ["O", 0.9565, 0.5766, 0.1048], ["O", 0.4448, 0.5897, 0.5985], ["O", 0.4993, 0.2089, 0.5596], ["O", 0.1532, 0.0217, 0.4967], ["O", 0.9276, 0.5542, 0.8916], ["O", 0.2085, 0.281, 0.2582], ["O", 0.872, 0.3754, 0.1886], ["Si", 0.505, 0.3181, 0.2398], ["O", 0.7665, 0.8621, 0.5804], ["O", 0.0568, 0.6006, 0.6731], ["Si", 0.6441, 0.2556, 0.8029], ["Si", 0.463, 0.5939, 0.0495], ["O", 0.5734, 0.9087, 0.9069], ["O", 0.821, 0.1512, 0.172], ["O", 0.8996, 0.127, 0.8481], ["O", 0.246, 0.9835, 0.7842], ["O", 0.7368, 0.5225, 0.8082], ["O", 0.6522, 0.3174, 0.9163], ["O", 0.4707, 0.6537, 0.1759], ["O", 0.2702, 0.4944, 0.5049], ["O", 0.891, 0.4569, 0.6135], ["O", 0.7605, 0.4779, 0.0199], ["O", 0.8132, 0.9245, 0.7814], ["O", 0.9783, 0.9456, 0.9182], ["O", 0.8223, 0.2753, 0.5152], ["Si", 0.5635, 0.6107, 0.5349], ["Si", 0.97, 0.8946, 0.2442], ["O", 0.7368, 0.2992, 0.71], ["O", 0.4078, 0.2187, 0.2095], ["O", 0.1556, 0.6401, 0.3609], ["O", 0.049, 0.978, 0.3149], ["Si", 0.7184, 0.8661, 0.7062], ["O", 0.5897, 0.7458, 0.5289], ["Si", 0.8166, 0.4724, 0.9015], ["Si", 0.9102, 0.2469, 0.2088], ["Si", 0.9472, 0.4904, 0.2045], ["Al", 0.4633, 0.5733, 0.3057], ["O", 0.0113, 0.9978, 0.7072], ["O", 0.9523, 0.2689, 0.6925], ["O", 0.0291, 0.235, 0.1404], ["O", 0.2688, 0.1707, 0.908], ["Si", 0.9015, 0.6751, 0.3793], ["O", 0.554, 0.5659, 0.4113], ["O", 0.4976, 0.6966, 0.9677], ["Si", 0.9248, 0.9967, 0.811], ["Si", 0.3029, 0.1934, 0.2922], ["O", 0.0752, 0.4442, 0.2136]]}, "run_times": ["r²SCAN and HSE06 on the channel's crystal in our DFT code (8 atoms): 227 s on 16 vCPUs (AMD EPYC).", "melt, quench and vibrations of the glass with PET-MAD, 6 runs (118 atoms): 2,426 to 2,746 s each on 4 vCPUs (AMD EPYC).", "r²SCAN relaxation of the glass in our DFT code, 6 runs (118 atoms): 82 to 181 s each on 16 vCPUs (AMD EPYC, Intel Xeon).", "levels of the glass in our DFT code, once with HSE06 and twice with dielectric-dependent PBE0, 6 runs (118 atoms): 219 to 574 s each on 16 vCPUs (AMD EPYC, Intel Xeon).", "melt and quench of the insulator on the channel with PET-MAD, 10 runs (234 atoms): 566 to 1,296 s each on 16 vCPUs (AMD EPYC, Intel Xeon).", "r²SCAN relaxation of the stack in our DFT code, 10 runs (234 atoms): 288 to 669 s each on 16 vCPUs (AMD EPYC, Intel Xeon)."]}